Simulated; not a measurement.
{"formula": "KAuGeS3", "space_group": "P2_1/c", "property": "Bader charges", "method": {"name": "r²SCAN+rVV10, with Bader's analysis of the density", "program": "our DFT code", "known_error": "In our tests on over 100 crystals, our DFT code's and VASP's mean charges of an element differed by 0.01 e in the median, and by about 0.3 e at most, in perchlorates, where our DFT code's match a calculation with all the electrons."}, "notes": ["Sites are numbered by element in the order of the structure's list, and are given only where an element's atoms differ by 0.05 e or more.", "A Bader charge is not an oxidation state: in a salt it's usually smaller, and in an alloy it also counts how the atoms share the space.", "Our own script averages the atoms' charges, and gives any maximum of the density on a bond between two like atoms of a non-metal or metalloid to those atoms.", "The values leave out spin–orbit coupling.", "The remaining notes are on the crystal's structure and ground state.", "The gap in r²SCAN+rVV10 is typically 20 to 30% too narrow, by our tests.", "With spin–orbit coupling a gap in r²SCAN+rVV10 is usually too narrow, so it needn't be nearer the real one than the gap without."], "caution": "The crystal's structure or ground state is in some doubt; see the notes after the results.", "structure": {"cell": {"a": 10.616, "b": 11.01, "c": 11.653, "beta": 119.13}, "sites": [["K", "4e", 0.0887, 0.23, 0.1233], ["K", "4e", 0.3722, 0.7348, 0.7021], ["Au", "4e", 0.0123, 0.5911, 0.1396], ["Au", "4e", 0.0158, 0.583, 0.6803], ["Ge", "4e", 0.334, 0.5012, 0.4186], ["Ge", "4e", 0.3359, 0.0045, 0.4455], ["S", "4e", 0.1823, 0.5026, 0.4991], ["S", "4e", 0.2071, 0.6638, 0.8678], ["S", "4e", 0.2138, 0.1723, 0.4274], ["S", "4e", 0.2326, 0.5025, 0.2024], ["S", "4e", 0.4773, 0.0269, 0.3501], ["S", "4e", 0.499, 0.1506, 0.9916]], "relaxed_in": "r²SCAN+rVV10", "starting_structure": "a measured one from the Crystallography Open Database"}, "values": {"mean_charges_e": {"K": 0.84, "Au": 0.06, "Ge": 1.4, "S": -0.77}, "charges_of_unlike_sites_e": {"S1": -0.74, "S2": -0.74, "S3": -0.71, "S4": -0.72, "S5": -0.85, "S6": -0.83}, "mean_basin_volumes_Å3": {"K": 21.2, "Au": 26.4, "Ge": 12.9, "S": 29.0}}, "ground_state": {"method": "r²SCAN+rVV10", "program": "our DFT code", "energy_above_hull_meV_per_atom": 0, "magnetic_order": "none"}, "notes_on_the_results": {"notes": ["The remaining notes are on the crystal's structure and ground state.", "The ground state's band edges weren't searched for again with spin–orbit coupling, so its gap with that may be too wide."]}, "run_times": {"this_property": ["Our DFT code, r²SCAN+rVV10 single point with Bader charges (48 atoms, 32 k-points): 85 s on 16 vCPUs (AMD EPYC)."]}}